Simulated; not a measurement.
{"material": "amorphous SiO₂/largely crystalline HfO₂ with an oxide layer of 50% Lu and 50% Sc", "family": "dipole layers between amorphous silica and largely crystalline hafnia", "design": {"dopant": "Sc", "codopant": "Lu", "share": 50}, "added_cations_1e14_per_cm2": {"Lu": 3.63, "Sc": 3.63}, "method": "Learned potentials made this structure. NEP89 quenched the two films, and PET-MAD relaxed them, and then, with every mass set to 25 u, melted the middle of the stack at 5000 K, held it at 3200 K for 4.5 ps, cooled it to 1400 K in 9 ps and then to 100 K, and relaxed it. r²SCAN at 500 eV (PAW, Γ point, dipole correction) then relaxed it for up to 12 steps, towards 0.12 eV/Å. Atoms tagged 0 stayed where the potentials put them, and those tagged 2 moved as one body. The undoped stacks' and crystalline oxides' values were calculated beforehand in the DFT code, with the same PAW files. A threshold shift is the vacuum step of a blank, which is the same stack with a layer of HfO₂, less this stack's.", "check_against_measurements": "This method missed its check: for six elements, differences between mean shifts were 0.32 V off, where 0.25 was allowed and predicting no change gives 0.44. That supports a large change's direction, and not its size. The other quantities are unchecked. No measured shift was compared for Lu. Measured with Sc alone, in other stacks: −0.05 V for a whole film of its oxide, with fixed charge taken out (Adachi et al., ECS Transactions 11(4), 157, 2007).", "limits": "There is no silicon channel, gate metal or fixed charge, and the layer was put at the interface by hand. The potentials have no explicit long-range electrostatics. PET-MAD's energies favour large dipoles more than r²SCAN's do, so it probably exaggerates differences between layers. The slab's free faces can set its gap. The melt's height is fixed by an assumed volume for each oxide, which the added thickness mostly repeats.", "note": "This is one small glass. Its step scatters from glass to glass by 0.6 to 1.2 V, depending on the layer, so only the mean of many is a prediction. A state's shares are as the DFT code divides it among the atoms, and another division would give other shares.", "zero_of_the_shifts": "The blank only adds HfO₂ to HfO₂, which should shift nothing, yet its vacuum step lies 0.26 ± 0.05 V from that of the stack with no layer, for an unknown cause. So the zero of these shifts is unsure by about that much, and those from the blank were mostly more negative than the measured ones. This layer's mean shift is negative from the blank and positive from the stack with no layer, so the calculation doesn't show which way it moves a threshold.", "threshold_shift_of_all_cells_V": {"mean": -0.151, "standard_error": 0.079, "cells": 128, "mean_from_the_stack_with_no_layer": 0.113}, "r2SCAN": {"vacuum_step_hafnia_less_silica_eV": 1.342, "slab_gap_eV": 2.746, "highest_filled_state_shares": {"O": 0.96, "Si": 0.0, "Hf": 0.04, "Sc": 0.0, "Lu": 0.0}, "lowest_empty_state_shares": {"O": 0.69, "Si": 0.24, "Hf": 0.02, "Sc": 0.02, "Lu": 0.04}, "threshold_shift_V": -1.889, "largest_force_left_eV_per_angstrom": 0.398, "dopants": {"Lu": {"effective_coordination_number": 4.65, "oxygen_bond_angstrom": 2.177, "share_of_its_oxygens_on_Si": 0.61, "share_of_its_oxygens_on_Hf": 0.39}, "Sc": {"effective_coordination_number": 4.48, "oxygen_bond_angstrom": 2.056, "share_of_its_oxygens_on_Si": 0.39, "share_of_its_oxygens_on_Hf": 0.67}}, "Si_O_Si_bridges": 39, "oxygens_on_one_Si": 18, "O_O_bonds": 0}, "structure_from_the_learned_potentials": {"cell_angstrom": [10.5, 10.5, 29.0], "elements": "O O Si Si O O O O O Si O O O Si Si Si O O Si O Si O O Si O Si O Si O O O O O O O Si Si O Si O Si Si Si O O O Si Si O Si O O O O Si O O Si O O O O O O Si O O O O O Si O Hf O O O O Hf Hf Hf O O O O O Hf O Hf O Hf O O O O Hf Hf O O Hf O O O Hf Hf Hf O O O O Hf O O Hf O O Hf Hf O O O O O O O O Hf O Hf O O O O Hf O O O Hf Hf O Hf O O Hf O O O O Sc O Sc Lu O O Lu O Lu Sc Sc O O O Lu O O", "tags": "01011100010100111110101100111011011000000010000101000001101110110101001122121222111121212111222212121112122211222112112212211112111212212221121211111111111111111111", "positions_angstrom": [[4.548, 9.423, 6.288], [9.795, 3.468, 9.387], [1.286, 8.733, 8.897], [0.662, 2.654, 9.735], [2.341, 0.132, 19.998], [3.424, 0.808, 10.614], [8.358, 1.677, 8.458], [8.595, 7.397, 7.752], [8.01, 4.345, 7.564], [4.287, 6.5, 10.31], [7.079, 8.586, 5.799], [0.766, 1.552, 10.923], [4.397, 6.359, 8.675], [4.321, 5.8, 7.179], [8.519, 8.29, 11.159], [2.276, 9.323, 18.979], [8.495, 6.852, 10.316], [6.961, 3.363, 11.676], [7.577, 4.618, 16.074], [0.946, 1.65, 8.44], [9.386, 7.575, 9.125], [2.76, 8.645, 8.21], [5.811, 1.156, 9.698], [1.455, 3.633, 14.138], [8.089, 6.135, 5.572], [7.242, 4.876, 6.219], [9.241, 9.05, 9.9], [4.32, 1.956, 9.809], [7.228, 9.141, 11.592], [6.336, 0.711, 5.316], [4.507, 8.031, 10.719], [2.846, 5.999, 10.897], [6.229, 2.314, 7.356], [5.512, 6.244, 18.987], [10.462, 3.26, 13.759], [0.662, 1.818, 6.83], [0.393, 9.435, 6.222], [3.767, 2.085, 8.29], [6.037, 2.273, 5.758], [2.039, 2.406, 6.254], [8.977, 3.139, 8.027], [6.831, 1.205, 8.356], [1.839, 0.345, 11.116], [0.237, 0.528, 5.924], [6.647, 10.227, 7.735], [4.456, 2.57, 5.617], [3.451, 2.866, 6.873], [9.804, 6.432, 13.013], [1.895, 8.942, 5.781], [1.714, 4.98, 11.456], [9.952, 2.892, 6.745], [6.951, 3.549, 5.247], [3.434, 4.455, 7.155], [9.718, 8.455, 5.629], [8.378, 7.651, 6.164], [4.491, 3.233, 10.759], [1.606, 3.87, 10.232], [3.227, 8.516, 6.636], [5.329, 10.102, 13.243], [0.3, 5.718, 11.861], [3.272, 8.066, 18.983], [3.613, 6.975, 6.308], [2.281, 2.307, 14.703], [5.491, 5.632, 11.052], [6.135, 9.835, 6.238], [8.354, 5.636, 13.164], [0.512, 7.299, 9.074], [9.345, 7.996, 12.526], [0.296, 9.447, 7.836], [5.799, 5.492, 6.612], [5.557, 4.104, 11.724], [1.505, 9.547, 10.242], [1.496, 0.097, 22.224], [5.331, 8.851, 21.744], [4.307, 7.007, 14.261], [0.128, 0.1, 23.696], [7.508, 3.252, 15.218], [9.333, 1.846, 23.324], [1.496, 7.097, 22.222], [9.333, 8.845, 23.326], [7.016, 4.578, 17.612], [2.348, 10.057, 17.499], [3.186, 10.364, 15.122], [9.371, 6.013, 18.426], [5.376, 7.1, 23.703], [9.249, 8.136, 18.595], [8.188, 0.096, 23.752], [3.252, 6.028, 18.903], [2.608, 1.847, 21.94], [7.634, 5.371, 19.541], [1.549, 6.593, 20.096], [4.541, 3.138, 16.372], [0.129, 7.1, 23.697], [8.188, 3.597, 23.751], [4.081, 8.845, 23.328], [6.745, 7.097, 22.229], [9.101, 5.029, 16.01], [0.081, 5.352, 21.739], [3.434, 1.342, 16.588], [7.856, 1.847, 21.94], [5.107, 8.879, 16.727], [7.144, 0.287, 19.878], [4.647, 8.891, 14.776], [1.496, 3.597, 22.223], [5.764, 7.02, 17.199], [8.188, 7.096, 23.753], [5.377, 0.099, 23.701], [7.857, 5.348, 21.94], [1.781, 4.774, 15.258], [5.571, 3.067, 18.2], [7.859, 8.846, 21.94], [5.377, 3.599, 23.703], [4.08, 5.346, 23.329], [8.903, 10.104, 17.882], [1.489, 3.572, 20.138], [4.081, 1.846, 23.33], [6.781, 10.253, 17.873], [1.492, 5.405, 17.891], [0.082, 8.851, 21.74], [5.33, 5.352, 21.745], [0.602, 9.106, 18.989], [0.128, 3.598, 23.695], [2.936, 3.598, 23.751], [8.022, 7.185, 20.132], [10.102, 1.726, 18.938], [8.339, 1.99, 19.725], [6.672, 3.446, 19.986], [6.746, 0.096, 22.229], [7.296, 8.212, 17.83], [9.07, 3.977, 19.923], [2.009, 1.995, 17.728], [2.936, 0.096, 23.751], [0.244, 6.058, 16.304], [0.081, 1.852, 21.738], [2.61, 8.847, 21.936], [4.881, 1.11, 18.025], [9.332, 5.347, 23.325], [6.744, 3.597, 22.229], [5.33, 1.852, 21.745], [0.319, 5.088, 19.605], [7.064, 0.077, 15.82], [2.935, 7.096, 23.75], [0.372, 0.381, 17.798], [2.608, 5.347, 21.938], [1.864, 10.433, 12.63], [3.917, 6.134, 16.945], [3.963, 3.806, 19.098], [1.418, 0.529, 14.419], [6.61, 8.104, 14.437], [2.745, 2.177, 19.647], [7.438, 9.905, 13.735], [2.253, 4.193, 12.788], [6.416, 5.692, 15.55], [5.234, 9.825, 11.193], [10.45, 0.734, 15.852], [8.411, 3.292, 13.216], [8.446, 1.46, 15.827], [6.294, 6.369, 13.585], [7.445, 1.892, 17.814], [0.112, 6.652, 14.356], [8.475, 1.221, 13.799], [3.943, 4.919, 15.168], [10.222, 7.832, 16.862], [5.21, 4.493, 13.288]]}, "structure_after_r2SCAN": {"cell_angstrom": [10.5, 10.5, 29.0], "elements": "O O Si Si O O O O O Si O O O Si Si Si O O Si O Si O O Si O Si O Si O O O O O O O Si Si O Si O Si Si Si O O O Si Si O Si O O O O Si O O Si O O O O O O Si O O O O O Si O Hf O O O O Hf Hf Hf O O O O O Hf O Hf O Hf O O O O Hf Hf O O Hf O O O Hf Hf Hf O O O O Hf O O Hf O O Hf Hf O O O O O O O O Hf O Hf O O O O Hf O O O Hf Hf O Hf O O Hf O O O O Sc O Sc Lu O O Lu O Lu Sc Sc O O O Lu O O", "tags": "01011100010100111110101100111011011000000010000101000001101110110101001122121222111121212111222212121112122211222112112212211112111212212221121211111111111111111111", "positions_angstrom": [[4.548, 9.423, 6.288], [9.788, 3.458, 9.388], [1.286, 8.733, 8.897], [0.691, 2.691, 9.708], [2.796, -0.432, 19.877], [3.442, 0.753, 10.574], [8.358, 1.677, 8.458], [8.595, 7.397, 7.752], [8.01, 4.345, 7.564], [4.292, 6.51, 10.307], [7.079, 8.586, 5.799], [0.864, 1.616, 10.904], [4.397, 6.359, 8.675], [4.321, 5.8, 7.179], [8.52, 8.223, 11.151], [2.668, 8.696, 18.942], [8.472, 6.811, 10.278], [7.032, 3.359, 11.528], [7.844, 4.303, 16.051], [0.946, 1.65, 8.44], [9.39, 7.551, 9.13], [2.76, 8.645, 8.21], [5.823, 1.146, 9.681], [1.619, 3.678, 13.843], [8.089, 6.135, 5.572], [7.242, 4.876, 6.219], [9.296, 9.002, 9.927], [4.326, 1.913, 9.801], [7.278, 9.161, 11.495], [6.336, 0.711, 5.316], [4.609, 8.016, 10.724], [2.754, 6.191, 10.708], [6.229, 2.314, 7.356], [6.016, 5.821, 19.002], [10.623, 3.257, 13.513], [0.662, 1.818, 6.83], [0.393, 9.435, 6.222], [3.767, 2.085, 8.29], [6.037, 2.273, 5.758], [2.039, 2.406, 6.254], [8.977, 3.139, 8.027], [6.831, 1.205, 8.356], [1.868, 0.348, 11.103], [0.237, 0.528, 5.924], [6.647, 10.227, 7.735], [4.456, 2.57, 5.617], [3.451, 2.866, 6.873], [9.803, 6.31, 12.968], [1.895, 8.942, 5.781], [1.684, 5.117, 11.264], [9.952, 2.892, 6.745], [6.951, 3.549, 5.247], [3.434, 4.455, 7.155], [9.718, 8.455, 5.629], [8.378, 7.651, 6.164], [4.49, 3.16, 10.763], [1.614, 3.962, 10.072], [3.227, 8.516, 6.636], [5.487, 9.972, 13.264], [0.246, 5.774, 11.686], [3.73, 7.439, 18.848], [3.613, 6.975, 6.308], [2.616, 2.43, 14.233], [5.364, 5.552, 11.098], [6.135, 9.835, 6.238], [8.399, 5.452, 13.114], [0.512, 7.299, 9.074], [9.257, 7.888, 12.562], [0.296, 9.447, 7.836], [5.799, 5.492, 6.612], [5.582, 4.013, 11.708], [1.483, 9.564, 10.231], [1.742, -0.389, 22.119], [5.577, 8.365, 21.64], [4.521, 6.656, 14.485], [0.373, -0.385, 23.592], [7.611, 3.023, 15.087], [9.579, 1.36, 23.22], [1.741, 6.611, 22.118], [9.579, 8.359, 23.222], [7.357, 4.001, 17.565], [2.721, 9.362, 17.422], [3.435, 10.171, 15.021], [9.701, 5.556, 18.2], [5.622, 6.614, 23.598], [9.621, 7.672, 18.542], [8.434, -0.39, 23.648], [3.485, 5.328, 18.916], [2.854, 1.361, 21.836], [7.925, 4.92, 19.427], [1.833, 6.142, 19.995], [4.86, 2.389, 16.399], [0.374, 6.614, 23.593], [8.433, 3.111, 23.647], [4.326, 8.36, 23.223], [6.99, 6.611, 22.124], [9.402, 4.538, 15.889], [0.326, 4.867, 21.635], [4.017, 0.444, 16.801], [8.102, 1.361, 21.836], [5.301, 8.757, 16.616], [7.664, -0.2, 19.83], [4.823, 8.588, 14.681], [1.741, 3.111, 22.119], [5.83, 6.79, 17.308], [8.433, 6.61, 23.649], [5.622, -0.387, 23.597], [8.102, 4.862, 21.835], [1.977, 4.634, 15.119], [5.975, 2.542, 18.199], [8.104, 8.36, 21.836], [5.622, 3.113, 23.598], [4.326, 4.86, 23.224], [9.351, 9.589, 17.803], [1.824, 3.17, 20.009], [4.326, 1.36, 23.225], [7.296, 9.865, 17.855], [1.788, 4.899, 17.807], [0.327, 8.365, 21.636], [5.576, 4.866, 21.641], [1.001, 8.545, 18.971], [0.373, 3.112, 23.591], [3.181, 3.112, 23.647], [8.576, 6.647, 20.056], [10.62, 1.114, 18.942], [8.861, 1.502, 19.727], [7.012, 2.972, 19.941], [6.991, -0.39, 22.125], [7.549, 7.805, 17.804], [9.408, 3.49, 19.765], [2.507, 1.336, 17.644], [3.182, -0.389, 23.647], [0.472, 5.671, 16.25], [0.326, 1.366, 21.634], [2.855, 8.361, 21.832], [5.448, 0.554, 18.208], [9.578, 4.861, 23.221], [6.99, 3.111, 22.124], [5.575, 1.366, 21.64], [0.568, 4.651, 19.506], [7.529, -0.222, 15.785], [3.18, 6.611, 23.646], [0.776, -0.171, 17.686], [2.854, 4.861, 21.834], [1.879, 10.447, 12.613], [4.304, 5.414, 17.015], [4.307, 3.279, 19.062], [1.79, 0.645, 14.43], [6.726, 7.91, 14.264], [3.034, 1.667, 19.601], [7.645, 9.734, 13.703], [2.315, 4.398, 12.553], [6.816, 5.566, 15.724], [5.282, 9.822, 11.228], [10.792, 0.573, 15.815], [8.529, 3.111, 13.094], [8.788, 1.276, 15.753], [6.415, 6.065, 13.777], [7.967, 1.455, 17.788], [0.155, 6.388, 14.289], [8.701, 1.06, 13.688], [4.112, 4.159, 15.265], [10.61, 7.465, 16.792], [5.304, 4.232, 13.315]]}, "run_times": ["melt and quench of 2 cells with the learned potential PET-MAD, 64 runs (164 atoms): 2,068 to 5,318 s each on 4 vCPUs (AMD EPYC, Intel Xeon).", "r²SCAN relaxation, 128 runs (164 atoms): 130 to 958 s each on 16 vCPUs (AMD EPYC, Intel Xeon).", "HSE06 single point, 4 runs (164 atoms): 495 to 709 s each on 16 vCPUs (AMD EPYC)."]}